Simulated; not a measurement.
{"formula": "C16H12BrClO2S", "space_group": "P-1", "property": "relaxed structure and formation energy", "method": {"name": "r²SCAN+rVV10", "program": "dft", "known_error": "On molecular and organic crystals with hydrogen in our tests, none with a Hubbard U, it put 14 formation energies 0.1 eV per atom below their measured enthalpies, and made volumes 5% too small, on average. Its competing phases and elements may have used any of our builds. Put on one zero, their energies agreed within 0.13 meV per atom in nine of ten, but about one magnetic run in fifty ended in another state."}, "notes": ["The hull is built from a list of measured and predicted phases of these elements, in the same method. Most of those were relaxed by a learned potential and then loosely by DFT, which in a few left the potential's cell as it was.", "The formation energy leaves out zero-point energy, which matters with so much hydrogen.", "The cohesive energy is relative to free atoms, and not to free molecules.", "An organic compound can lie far above the hull and still keep, since its bonds change only over high barriers.", "The groups are judged by their atoms' distances, and leave out bonds to metals.", "A label such as C1 counts that element's sites, in the structure's order.", "The formation energy is relative to graphite, H₂ molecules, O₂ molecules, orthorhombic S₈, solid Br₂ and Cl₂ molecules.", "Our list of phases has no other structure of this formula, so none was compared.", "In a crystal of molecules, the gap in r²SCAN+rVV10 was typically 35 to 45% narrower than by G₀W₀ in our tests."], "values": {"formation_energy_eV_per_atom": -0.088, "energy_above_hull_meV_per_atom": 243, "cohesive_energy_eV_per_atom": 5.03, "band_gap_eV": 3.37, "gap_is_direct": false, "least_direct_gap_eV": 3.45, "density_g_per_cm3": 1.74, "volume_Å3_per_atom": 11.09, "magnetic_order": "none", "covalent_groups_of_non_metals_per_formula_unit": {"C16H12BrClO2S": 1}, "dimensions_of_bonding": 0, "is_polar": false, "nearest_neighbours_Å": {"C–H": 1.08, "C–C": 1.37, "C–O": 1.37, "O–S": 1.5, "C–Cl": 1.74, "C–Br": 1.9}, "neighbours": {"C1 and C6": "3 C at 1.39 to 1.49 Å", "C2 and C5": "2 C at 1.37 to 1.44 Å (107 to 122° apart) and 1 S at 1.76 to 1.80 Å", "C3 and C9": "1 O at 1.37 Å and 2 C at 1.37 to 1.47 Å", "C4": "2 C at 1.39 Å (122° apart) and 1 Br at 1.90 Å", "C7 and C16": "3 H at 1.09 Å and 1 C at 1.47 to 1.49 Å", "C8, C10, C11, C12, C13 and C14": "1 H at 1.08 to 1.09 Å and 2 C at 1.39 to 1.40 Å (C–C–C 117 to 121°)", "C15": "2 C at 1.39 and 1.40 Å (123° apart) and 1 Cl at 1.74 Å", "H1, H2, H3, H4, H5, H6, H7, H8, H9, H10, H11 and H12": "1 C at 1.08 to 1.09 Å", "O1": "2 C at 1.37 Å (107° apart)", "O2": "1 S at 1.50 Å", "S": "1 O at 1.50 Å and 2 C at 1.76 and 1.80 Å", "Br": "1 C at 1.90 Å", "Cl": "1 C at 1.74 Å"}, "lowest_mixture_of_other_formulas": [{"formula": "C", "share_of_atoms": 0.439}, {"formula": "CH4", "space_group": "I-43m", "share_of_atoms": 0.227, "formation_energy_eV_per_atom": -0.258, "structure_is_from": "the Materials Project"}, {"formula": "(H3O)Br", "space_group": "R3m", "share_of_atoms": 0.151, "formation_energy_eV_per_atom": -0.827, "structure_is_from": "the Materials Project"}, {"formula": "(H3O)Cl", "space_group": "R3m", "share_of_atoms": 0.151, "formation_energy_eV_per_atom": -0.969, "structure_is_from": "the Materials Project"}, {"formula": "S", "share_of_atoms": 0.03}], "energy_above_that_mixture_meV_per_atom": 243}, "structure": {"cell": {"a": 6.066, "b": 9.886, "c": 12.494, "alpha": 83.83, "beta": 79.58, "gamma": 86.61}, "sites": [["C", "2i", 0.0065, 0.2258, 0.0017], ["C", "2i", 0.0148, 0.5558, 0.7842], ["C", "2i", 0.0336, 0.3197, 0.0725], ["C", "2i", 0.0414, 0.1515, 0.5692], ["C", "2i", 0.0547, 0.629, 0.5706], ["C", "2i", 0.113, 0.6599, 0.8301], ["C", "2i", 0.1757, 0.2057, 0.9014], ["C", "2i", 0.1671, 0.3238, 0.4251], ["C", "2i", 0.1769, 0.4801, 0.1452], ["C", "2i", 0.1787, 0.7981, 0.423], ["C", "2i", 0.1872, 0.8488, 0.9675], ["C", "2i", 0.2156, 0.2115, 0.4947], ["C", "2i", 0.2271, 0.6862, 0.4941], ["C", "2i", 0.3059, 0.7349, 0.8006], ["C", "2i", 0.3385, 0.8275, 0.8716], ["C", "2i", 0.3484, 0.5782, 0.1477], ["H", "2i", 0.1192, 0.1347, 0.8522], ["H", "2i", 0.2111, 0.3019, 0.8512], ["H", "2i", 0.2217, 0.9235, 0.0191], ["H", "2i", 0.3013, 0.3752, 0.3688], ["H", "2i", 0.2832, 0.6522, 0.2056], ["H", "2i", 0.3113, 0.8451, 0.363], ["H", "2i", 0.3349, 0.165, 0.9235], ["H", "2i", 0.3862, 0.1709, 0.4912], ["H", "2i", 0.3963, 0.6423, 0.4882], ["H", "2i", 0.401, 0.6302, 0.0665], ["H", "2i", 0.4244, 0.7226, 0.7262], ["H", "2i", 0.4964, 0.5268, 0.1746], ["O", "2i", 0.21, 0.4044, 0.0578], ["O", "2i", 0.3665, 0.4695, 0.6495], ["S", "2i", 0.1166, 0.4831, 0.6613], ["Br", "2i", 0.1123, -0.0024, 0.6633], ["Cl", "2i", 0.4193, 0.0796, 0.1621]], "relaxed_in": "r²SCAN+rVV10", "before_relaxation": {"source": "a measured one from the Crystallography Open Database", "space_group": "P-1", "cell": {"a": 6.127, "b": 10.025, "c": 12.663, "alpha": 84.75, "beta": 79.23, "gamma": 86.44}, "sites": [["C", "2i", 0.0011, 0.2273, 0.0028], ["C", "2i", 0.0126, 0.5634, 0.7808], ["C", "2i", 0.0301, 0.3171, 0.0748], ["C", "2i", 0.0385, 0.1541, 0.5692], ["C", "2i", 0.0553, 0.6336, 0.5694], ["C", "2i", 0.1114, 0.6645, 0.8275], ["C", "2i", 0.1643, 0.211, 0.8999], ["C", "2i", 0.1637, 0.3177, 0.4257], ["C", "2i", 0.1746, 0.473, 0.1495], ["C", "2i", 0.1775, 0.7951, 0.4229], ["C", "2i", 0.1897, 0.8457, 0.9671], ["C", "2i", 0.211, 0.2096, 0.4947], ["C", "2i", 0.2256, 0.6867, 0.4928], ["C", "2i", 0.3015, 0.7388, 0.7986], ["C", "2i", 0.3365, 0.827, 0.8703], ["C", "2i", 0.3461, 0.5696, 0.1522], ["H", "2i", 0.1108, 0.1458, 0.8586], ["H", "2i", 0.1792, 0.2976, 0.8571], ["H", "2i", 0.2206, 0.9092, 0.013], ["H", "2i", 0.2799, 0.3585, 0.3752], ["H", "2i", 0.2906, 0.6308, 0.2083], ["H", "2i", 0.2925, 0.8338, 0.3703], ["H", "2i", 0.3092, 0.1791, 0.9168], ["H", "2i", 0.3592, 0.1738, 0.4912], ["H", "2i", 0.3733, 0.6496, 0.4879], ["H", "2i", 0.38, 0.6211, 0.082], ["H", "2i", 0.4019, 0.7291, 0.7326], ["H", "2i", 0.4813, 0.5208, 0.1681], ["O", "2i", 0.2066, 0.4006, 0.0606], ["O", "2i", 0.361, 0.4766, 0.6467], ["S", "2i", 0.1142, 0.491, 0.6584], ["Br", "2i", 0.1069, 0.0046, 0.6625], ["Cl", "2i", 0.4246, 0.0811, 0.162]]}}, "measured": ["Measured at 173 K: a = 6.127 Å, b = 10.025 Å, c = 12.663 Å, α = 84.75°, β = 79.23° and γ = 86.44° (Choi et al., Acta Crystallographica E, 2013; COD 2237750). The relaxed volume is 3.7% smaller. In the measured cell, the relaxed fractional coordinates put every atom but H within 0.10 Å of its measured place, and every H within 0.23 Å. A measured place of H is often rough, above all where it was found with X-rays, which hardly see H and put it too near the atom that it is bonded to."], "notes_on_the_results": {"notes": ["DFT reaches this structure both by itself and after a learned potential has taken the relaxation's first steps. No distortion of lower symmetry was looked for, except any that an order of spins or orbitals brings, so the crystal may be unstable against one.", "The strongest bonds, judged by their lengths, form separate C₁₆H₁₂O₂SBrCl groups, and the shortest contact between those is H–H at 2.11 Å. Between atoms other than H it is C–O at 3.19 Å.", "No moments survive from a start with parallel spins.", "The band gap is indirect, from the zone-boundary point k = (0, 0.5, 0.5) to a point near k = (0.51, 0.19, 0.27). The least direct gap lies at the zone-boundary point k = (0.5, 0.5, 0.5). Here k is in the reciprocal axes of the conventional cell."]}, "run_times": {"relaxation_and_ground_state": ["The learned potential PET-MAD, first guess at the structure, which DFT may not use (66 atoms): 75 s on 4 vCPUs (AMD EPYC).", "r²SCAN+rVV10 single point, 2 runs (66 atoms, 16 k-points, spin-polarised): 13 to 14 s each on 16 vCPUs (AMD EPYC).", "r²SCAN+rVV10 relaxation, 3 runs (66 atoms): from 53 s (12 k-points, 14 steps) to 89 s (16 k-points, 14 steps) on 16 vCPUs (Intel Xeon), summing to 3.7 min.", "r²SCAN+rVV10 single point with band energies, 3 runs (66 atoms, 16 k-points): from 34 s (bands at 30 k-points) to 67 s (bands at 73 k-points) on 16 vCPUs (Intel Xeon), summing to 2.8 min.", "Together these used 1.9 vCPU-hours."]}}